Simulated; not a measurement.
{"formula": "Ba2MgFeO6", "space_group": "Fm-3m", "property": "relaxed structure and formation energy", "method": {"name": "r²SCAN+U (U = 2.5 eV on Fe)", "program": "dft", "known_error": "On oxides and halides with a U in our tests, it missed measured formation enthalpies by 0.03 eV per atom and volumes by 1% on average. Its competing phases and elements may have used any of our builds. Put on one zero, their energies agreed within 0.13 meV per atom in nine of ten, but about one magnetic run in fifty ended in another state."}, "notes": ["A learned potential took the relaxation's first steps, and DFT finished it. No distortion of lower symmetry was looked for, except any that an order of spins or orbitals brings, so the crystal may be unstable against one.", "The hull is built from a list of measured and predicted phases of these elements, in the same method. Most of those were relaxed by a learned potential and then loosely by DFT, which in a few left the potential's cell as it was.", "The energies of the metals with a U, and of O₂, F₂ and Cl₂, each have a shift that is fitted to measured formation enthalpies.", "The states at the Fermi level are averaged over about 0.1 eV.", "The formation energy is relative to bcc Ba, hcp Mg, Fe's fitted energy and O₂'s fitted energy.", "Our list of phases has no other structure of this formula, so none was compared.", "r²SCAN+U can choose the wrong magnetic order, or give one to a crystal that really has none."], "caution": "Some of these results are doubtful; see the notes after them.", "values": {"formation_energy_eV_per_atom": -2.269, "energy_above_hull_meV_per_atom": 100, "band_gap_eV": 0.0, "states_at_fermi_level_per_eV_per_atom": 0.45, "unenhanced_sommerfeld_coefficient_mJ_per_K2_per_mol_of_atoms": 1.06, "density_g_per_cm3": 5.9, "volume_Å3_per_atom": 12.68, "magnetic_order": "ferromagnetic", "kind_of_order_is_decided_in_this_method": true, "net_moment_μB_per_formula_unit": 4.0, "dimensions_of_bonding": 3, "is_polar": false, "nearest_neighbours_Å": {"Fe–O": 1.87, "Mg–O": 2.12, "Ba–O": 2.82}, "neighbours": {"Ba": "12 O at 2.82 Å [BaO₁₂ cuboctahedron]", "Mg": "6 O at 2.12 Å [MgO₆ octahedron]", "Fe": "6 O at 1.87 Å [FeO₆ octahedron]", "O": "1 Fe at 1.87 Å, 1 Mg at 2.12 Å and 4 Ba at 2.82 Å"}, "shortest_distances_of_other_pairs_Å": {"Ba–Mg": 3.45, "Ba–Fe": 3.45, "Ba–Ba": 3.99, "Mg–Fe": 3.99}, "lowest_mixture_of_other_formulas": [{"formula": "BaFeO3", "space_group": "R3m", "share_of_atoms": 0.5, "formation_energy_eV_per_atom": -2.208}, {"formula": "BaO2", "space_group": "I4/mmm", "share_of_atoms": 0.3, "formation_energy_eV_per_atom": -2.186, "structure_is_from": "the Materials Project"}, {"formula": "MgO", "space_group": "Fm-3m", "share_of_atoms": 0.2, "formation_energy_eV_per_atom": -3.047, "structure_is_from": "the Materials Project"}], "energy_above_that_mixture_meV_per_atom": 100}, "structure": {"cell": {"a": 7.975}, "sites": [["Ba", "8c", 0.25, 0.25, 0.25], ["Mg", "4a", 0, 0, 0], ["Fe", "4b", 0.5, 0.5, 0.5], ["O", "24e", 0.2655, 0, 0]], "relaxed_in": "r²SCAN+U (U = 2.5 eV on Fe)", "before_relaxation": {"source": "a calculated one from the Alexandria database", "space_group": "Fm-3m", "cell": {"a": 8.11}, "sites": [["Ba", "8c", 0.25, 0.25, 0.25], ["Mg", "4a", 0, 0, 0], ["Fe", "4b", 0.5, 0.5, 0.5], ["O", "24e", 0.2629, 0, 0]]}}, "notes_on_the_results": {"notes": ["Through its 12 O, Ba shares faces with 6 Ba, 4 Mg and 4 Fe, and corners with 12 Ba. Through its 6 O, Mg shares faces with 8 Ba, and corners with 6 Fe. Through its 6 O, Fe shares faces with 8 Ba, and corners with 6 Mg.", "The Fe ions lie on a symmetry axis and, by a rough count from the net moment, may have their d level partly filled. Uniform strains that split it led to no clearly lower state, but no run started from a Jahn–Teller distortion that alternates from ion to ion. So r²SCAN+U could have missed a gap that needs such a distortion, or an order of the orbitals or charges.", "Occupations of the d shells' natural orbitals, out of 1 for each spin, with U = 2.5 eV on Fe: Fe, majority 0.99 × 3, 0.64 × 2 and minority 0.43 × 2, 0.25 × 3.", "The electrons with a U may settle in several states, and this is the lowest that a search found in this cell.", "The crystal comes out as a metal with its U, which suits insulators: a U favours moments, and an order of charges or orbitals that would open a gap can be missed."]}, "run_times": {"relaxation_and_ground_state": ["The learned potential PET-OMat, first guess at the structure, which DFT may not use (10 atoms): 10 s on 4 vCPUs (AMD EPYC).", "r²SCAN+U single point, 28 runs (spin-polarised): from 5 s (10 atoms, 4×4×4 k-mesh) to 18 s (10 atoms, 9×9×9 k-mesh) on 4 vCPUs (AMD EPYC), summing to 5.0 min.", "r²SCAN+U single point, 3 runs (spin-polarised): from 15 s (40 atoms, 64 k-points, light settings) to 36 s (40 atoms, 256 k-points) on 16 vCPUs (AMD EPYC), summing to 70 s.", "r²SCAN+U search for the lowest filling of the orbitals, 2 runs (10 atoms, 3×3×3 k-mesh, spin-polarised, light settings): 5 to 17 s each on 4 vCPUs (AMD EPYC).", "r²SCAN+U relaxation, 3 runs (spin-polarised): from 11 s (10 atoms, 7×7×7 k-mesh, 5 steps) to 30 s (40 atoms, 100 k-points, 4 steps) on 16 vCPUs (AMD EPYC), summing to 59 s.", "r²SCAN+U single point (10 atoms, 5×5×5 k-mesh, light settings): 4 s on 4 vCPUs (AMD EPYC).", "r²SCAN+U single point with band energies (10 atoms, 1,024 k-points, bands at 72 k-points, spin-polarised): 15 s on 16 vCPUs (AMD EPYC).", "r²SCAN+U single point with band energies (10 atoms, 1,024 k-points, bands at 5 k-points, spin-polarised): 20 s on 4 vCPUs (AMD EPYC).", "Together these used 62 vCPU-minutes."]}}